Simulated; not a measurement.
{"formula": "Pd8Ga", "space_group": "I4/mmm", "property": "plasma frequency and Fermi velocity", "method": {"name": "r²SCAN", "program": "The DFT code and BoltzTraP2 26.3.1", "known_error": "In our tests on 28 metals, its plasma frequencies missed the measured ones by 13% in the median and were mostly too high, most of all in the magnets Fe and FeSn, at 1.7 and 2.6 times the measured."}, "notes": ["BoltzTraP2 interpolated the bands from 2418 irreducible k-points. The sums over the Fermi surface are at 300 K, without spin–orbit coupling. The plasma frequency is Drude's, unscreened. All electrons are taken to have one mean free path λ, which isn't calculated. Correlations that make electrons heavier are left out."], "structure": {"cell": {"a": 8.274, "c": 3.884}, "sites": [["Pd", "8h", 0.3362, 0.3362, 0], ["Pd", "8i", 0.3307, 0, 0], ["Ga", "2a", 0, 0, 0]], "relaxed_in": "r²SCAN", "starting_structure": "a calculated one from the Open Quantum Materials Database"}, "values": {"plasma_frequency_eV": 5.59, "rms_fermi_velocity_1e5_m_per_s": 3.77, "resistivity_times_mean_free_path_1e-16_ohm_m2": 7.45, "lowest_plasma_frequency_eV": 5.36, "highest_plasma_frequency_eV": 6.02, "resistivity_times_mean_free_path_along_best_axis_1e-16_ohm_m2": 6.69, "resistivity_times_mean_free_path_along_worst_axis_1e-16_ohm_m2": 7.9}, "ground_state": {"method": "r²SCAN", "program": "dft", "energy_above_hull_meV_per_atom": 12, "magnetic_order": "none"}, "notes_on_the_results": {"notes": ["The plasma frequency is 5.36 eV in the ab plane and 6.02 along c, with a root mean square of 5.59. On their own k-mesh, these sums have 1.24 states per eV and atom at the Fermi level.", "The resistivity times λ is 7.90 × 10⁻¹⁶ Ω m² in the ab plane and 6.69 along c, with a harmonic mean of 7.45."]}, "run_times": {"this_property": ["r²SCAN single point with band energies, 2 runs (9 atoms, 320 k-points): 18 s (bands at 78 k-points) and 26 s (bands at 159 k-points) on 4 vCPUs (AMD EPYC).", "r²SCAN single point with band energies, 9 runs (9 atoms, 320 k-points): from 14 s (bands at 357 k-points) to 26 s (bands at 997 k-points) on 16 vCPUs, summing to 2.6 min.", "BoltzTraP2, band interpolation and Boltzmann transport, 5 runs (9 atoms, 8 bands): from 16 s (78 irreducible k-points) to 77 s (2,418 irreducible k-points) on 4 vCPUs (AMD EPYC), summing to 2.6 min.", "Together these used 56 vCPU-minutes."]}}